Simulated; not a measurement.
{"formula": "MnCuP", "space_group": "Pnma", "property": "relaxed structure and formation energy", "method": {"name": "r²SCAN", "program": "dft", "known_error": "On magnetic metals in our tests, it missed measured formation enthalpies by 0.08 eV per atom and volumes by 2% on average. Its competing phases and elements may have used any of our builds. Put on one zero, their energies agreed within 0.13 meV per atom in nine of ten, but about one magnetic run in fifty ended in another state."}, "notes": ["A learned potential took the relaxation's first steps, and DFT finished it. No distortion of lower symmetry was looked for, except any that an order of spins or orbitals brings, so the crystal may be unstable against one.", "The hull is built from a list of measured and predicted phases of these elements, in the same method. Most of those were relaxed by a learned potential and then loosely by DFT, which in a few left the potential's cell as it was.", "In our tests the cohesive energies of 22 transition metals missed by 0.4 eV per atom on average, and a compound carries its elements' errors in proportion.", "Our list of phases has no other structure of this formula, so none was compared.", "r²SCAN can give a metal moments that are too large, or that the real one lacks, and can choose the wrong order.", "r²SCAN's large moments on Mn made several metals' volumes over 5% too large in our tests."], "caution": "Some of these results are doubtful; see the notes after them.", "values": {"formation_energy_eV_per_atom": -0.377, "energy_above_hull_meV_per_atom": 7, "cohesive_energy_eV_per_atom": 3.88, "band_gap_eV": 0.0, "states_at_fermi_level_per_eV_per_atom": 0.018, "unenhanced_sommerfeld_coefficient_mJ_per_K2_per_mol_of_atoms": 0.04, "density_g_per_cm3": 6.15, "volume_Å3_per_atom": 13.46, "magnetic_order": "antiferromagnetic", "kind_of_order_is_decided_in_this_method": true, "net_moment_μB_per_formula_unit": 0.0, "dimensions_of_bonding": 3, "is_polar": false, "nearest_neighbours_Å": {"Cu–P": 2.33, "Mn–P": 2.44}, "neighbours": {"Mn": "5 P (1 at 2.44, 2 at 2.58 and 2 at 2.70 Å), 6 Cu at 2.79 to 3.03 Å and 2 Mn at 3.05 Å", "Cu": "4 P (1 at 2.33, 2 at 2.39 and 1 at 2.42 Å), 2 Cu at 2.58 Å and 6 Mn at 2.79 to 3.03 Å [CuP₄ tetrahedron, angles 98 to 115°]", "P": "4 Cu (1 at 2.33, 2 at 2.39 and 1 at 2.42 Å) and 5 Mn (1 at 2.44, 2 at 2.58 and 2 at 2.70 Å)"}, "lowest_mixture_of_other_formulas": [{"formula": "MnCu2P", "space_group": "I4_1/amd", "share_of_atoms": 0.667, "formation_energy_eV_per_atom": -0.297, "structure_is_from": "our own calculations"}, {"formula": "MnP", "space_group": "Pnma", "share_of_atoms": 0.333, "formation_energy_eV_per_atom": -0.558, "structure_is_from": "the Materials Project"}], "energy_above_that_mixture_meV_per_atom": 7}, "structure": {"cell": {"a": 6.244, "b": 3.691, "c": 7.007}, "sites": [["Mn", "4c", 0.0376, 0.25, 0.1705], ["Cu", "4c", 0.1268, 0.25, 0.5608], ["P", "4c", 0.246, 0.25, 0.8754]], "relaxed_in": "r²SCAN", "before_relaxation": {"source": "a calculated one from the Materials Project", "space_group": "Pnma", "cell": {"a": 5.94, "b": 3.5, "c": 7.247}, "sites": [["Mn", "4c", 0.0325, 0.25, 0.1614], ["Cu", "4c", 0.1364, 0.25, 0.5649], ["P", "4c", 0.2464, 0.25, 0.8668]]}}, "notes_on_the_results": {"notes": ["The states at the Fermi level are averaged over about 0.1 eV. The mesh of k-points doesn't resolve so few, so they and the Sommerfeld coefficient are only rough.", "Through its 5 P, Mn shares edges with 6 Mn and 6 Cu, and corners with 8 Mn (Mn–P–Mn 136 to 140°) and 8 Cu. Through its 4 P, Cu shares edges with 6 Mn and 2 Cu, and corners with 8 Mn and 8 Cu (Cu–P–Cu 101 to 128°).", "The formation energy is relative to antiferromagnetic δ-Mn (lower in r²SCAN than its usual form), fcc Cu and black P (measured enthalpies usually start from red P or else from white P, which lies higher).", "Any gap is under 0.05 eV, as the valence and conduction bands touch or nearly do. They are at most 0.01 eV apart.", "Its bands, in r²SCAN, touch or overlap only slightly, and that functional can close a real gap."]}, "run_times": {"relaxation_and_ground_state": ["r²SCAN single point (12 atoms, 60 k-points, spin-polarised): 10 s on 4 vCPUs (AMD EPYC).", "r²SCAN single point, 19 runs (spin-polarised): from 9 s (12 atoms, 280 k-points, light settings) to 40 s (24 atoms, 189 k-points, light settings) on 16 vCPUs (AMD EPYC), summing to 5.6 min.", "r²SCAN relaxation, 5 runs (12 atoms, spin-polarised): from 16 s (108 k-points, 6 steps) to 33 s (240 k-points, 7 steps) on 16 vCPUs (AMD EPYC), summing to 1.9 min.", "r²SCAN single point with band energies, 4 runs (12 atoms, 540 k-points, spin-polarised): from 25 s (bands at 21 k-points) to 50 s (bands at 384 k-points) on 16 vCPUs (AMD EPYC), summing to 2.7 min.", "Together these used 2.7 vCPU-hours."]}}